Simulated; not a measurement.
{"formula": "K2HgPu3O12", "space_group": "P-1", "property": "Bader charges", "method": {"name": "r²SCAN+U (U = 1 eV on Pu), with Bader's analysis of the density", "program": "our DFT code", "known_error": "In our tests on over 100 crystals, our DFT code's and VASP's mean charges of an element differed by 0.01 e in the median, and by about 0.3 e at most, in perchlorates, where our DFT code's match a calculation with all the electrons."}, "notes": ["Sites are numbered by element in the order of the structure's list, and are given only where an element's atoms differ by 0.05 e or more.", "A Bader charge is not an oxidation state: in a salt it's usually smaller, and in an alloy it also counts how the atoms share the space.", "Our own script averages the atoms' charges, and gives any maximum of the density on a bond between two like atoms of a non-metal or metalloid to those atoms.", "The values leave out spin–orbit coupling.", "The remaining notes are on the crystal's structure and ground state.", "With spin–orbit coupling a gap in r²SCAN+U is usually too narrow, so it needn't be nearer the real one than the gap without.", "r²SCAN+U can choose the wrong magnetic order, or give one to a crystal that really has none.", "With a U, an order of the f orbitals can distort a crystal far more than it really does."], "caution": "The crystal's structure or ground state is in some doubt; see the notes after the results.", "structure": {"cell": {"a": 7.058, "b": 7.427, "c": 7.703, "alpha": 62.52, "beta": 65.24, "gamma": 66.88}, "sites": [["K", "2i", 0.4381, 0.3675, 0.2916], ["Hg", "1a", 0, 0, 0], ["Pu", "1b", 0, 0, 0.5], ["Pu", "1c", 0, 0.5, 0], ["Pu", "1d", 0.5, 0, 0], ["O", "2i", 0.0433, 0.5802, 0.1649], ["O", "2i", 0.1218, 0.732, 0.7564], ["O", "2i", 0.1258, 0.1594, 0.506], ["O", "2i", 0.3034, 0.8933, 0.2694], ["O", "2i", 0.3186, 0.973, 0.8674], ["O", "2i", 0.3359, 0.2969, 0.9746]], "relaxed_in": "r²SCAN+U (U = 1 eV on Pu)", "starting_structure": "a calculated one from the Alexandria database"}, "values": {"mean_charges_e": {"K": 0.91, "Hg": 1.09, "Pu": 2.78, "O": -0.94}, "charges_of_unlike_sites_e": {"O1": -0.83, "O2": -1.02, "O3": -0.82, "O4": -0.99, "O5": -0.94, "O6": -1.02}, "mean_basin_volumes_Å3": {"K": 21.9, "Hg": 20.3, "Pu": 13.6, "O": 16.2}}, "ground_state": {"method": "r²SCAN+U", "program": "our DFT code", "energy_above_hull_meV_per_atom": 100, "magnetic_order": "ferrimagnetic", "kind_of_order_is_decided_in_this_method": false}, "notes_on_the_results": {"notes": ["The basins leave out 5% of the cell, where the density is under 0.001 electrons per bohr³.", "The remaining notes are on the crystal's structure and ground state.", "The crystal's relaxation began in space group R-3m with 18 atoms in the primitive cell, and didn't keep that symmetry.", "The ground state's moments on plutonium are the spins alone, without the orbital moments that spin–orbit coupling brings. The real moments on plutonium, and their order, may be quite different, or they may vanish.", "The magnetic order is undecided, since the lowest states are too close to rank with confidence."]}, "run_times": {"this_property": ["Our DFT code, r²SCAN+U single point with Bader charges (18 atoms, 144 k-points, spin-polarised): 95 s on 16 vCPUs (Intel Xeon)."]}}